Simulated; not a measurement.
{"formula": "BaTiO3", "space_group": "C2/m", "property": "relaxed structure and formation energy", "method": {"name": "r²SCAN", "program": "dft", "known_error": "On oxides and halides in our tests, it missed measured formation enthalpies by 0.07 eV per atom and volumes by 1% on average. Its competing phases and elements may have used any of our builds. Put on one zero, their energies agreed within 0.13 meV per atom in nine of ten, but about one magnetic run in fifty ended in another state."}, "notes": ["A learned potential took the relaxation's first steps, and DFT finished it. No distortion of lower symmetry was looked for, except any that an order of spins or orbitals brings, so the crystal may be unstable against one.", "The hull is built from a list of measured and predicted phases of these elements, in the same method. Most of those were relaxed by a learned potential and then loosely by DFT, which in a few left the potential's cell as it was.", "In our tests the cohesive energies of 22 transition metals missed by 0.4 eV per atom on average, and a compound carries its elements' errors in proportion.", "A label such as O1 counts that element's sites, in the structure's order.", "The formation energy is relative to bcc Ba, ω-Ti (lower in r²SCAN than its usual form) and O₂ molecules.", "In a wide-gap oxide of Ti, V, Nb, Ta, Mo or W, the gap in r²SCAN is typically 0 to 15% below the measured edge of absorption, by our tests."], "values": {"formation_energy_eV_per_atom": -3.291, "energy_above_hull_meV_per_atom": 118, "cohesive_energy_eV_per_atom": 6.34, "band_gap_eV": 4.14, "gap_is_direct": false, "least_direct_gap_eV": 4.23, "density_g_per_cm3": 4.71, "volume_Å3_per_atom": 16.45, "magnetic_order": "none", "dimensions_of_bonding": 3, "is_polar": false, "nearest_neighbours_Å": {"Ti–O": 1.78, "Ba–O": 2.64}, "neighbours": {"Ba": "8 O at 2.64 to 3.30 Å [2 more O at 3.87 to 3.94 Å]", "Ti": "5 O (2 at 1.78, 2 at 1.99 and 1 at 2.00 Å) [distorted TiO₅ square pyramid]", "O1": "3 Ti (2 at 1.99 and 1 at 2.00 Å) and 1 Ba at 3.01 Å", "O2": "1 Ti at 1.78 Å and 3 Ba (2 at 2.64 and 1 at 2.86 Å)", "O3": "1 Ti at 1.78 Å and 4 Ba (2 at 2.70 and 2 at 3.30 Å)"}, "shortest_distances_of_other_pairs_Å": {"Ti–Ti": 3.13, "Ba–Ti": 3.63, "Ba–Ba": 3.67}, "lowest_mixture_of_other_formulas": [{"formula": "Ba4Ti3O10", "space_group": "Fmm2", "share_of_atoms": 0.68, "formation_energy_eV_per_atom": -3.355, "structure_is_from": "the Materials Project"}, {"formula": "BaTi2O5", "space_group": "Pnma", "share_of_atoms": 0.32, "formation_energy_eV_per_atom": -3.394, "structure_is_from": "the Materials Project"}], "energy_above_that_mixture_meV_per_atom": 77}, "measured": ["Measured on BaTiO3 (P4mm): band gap 3.4 eV (bulk).", "Measured on BaTiO3 (tetragonal, P4mm): band gap 3.2 eV.", "Measured on BaTiO3 (P4mm): band gap 3.3 eV (n-type).", "Measured on BaTiO3 (perovskite, P4mm): density 6.02 g/cm³.", "Measured on BaTiO3 (phase not stated): density 6.02 g/cm³ (with 0.45 wt% Fe2O3).", "Measured on BaTiO3 (tetragonal perovskite, P4mm): density 6.016 g/cm³ (ceramic, X-ray (theoretical) density from measured unit cell volume, X-ray diffraction).", "Measured on BaTiO3 (P4mm): formation enthalpy -1659.8 kJ/mol (298 K).", "Measured on BaTiO3 (tetragonal, P4mm): smallest direct gap 3.05 eV (single crystal, 298 K, from k^2 extrapolation, optical absorption edge).", "Measured on BaTiO3 (tetragonal, P4mm): smallest direct gap 3.13 eV (single crystal, 298 K, from k^2 extrapolation, optical absorption edge).", "Measured on BaTiO3 (P4mm): smallest direct gap 3.05 eV (298 K, optical absorption).", "Measured on BaTiO3 (R3m): volume 12.84 Å³/atom (diffraction)."], "structure": {"cell": {"a": 14.246, "b": 3.836, "c": 6.575, "beta": 113.73}, "sites": [["Ba", "4i", 0.105, 0, 0.2774], ["Ti", "4i", 0.3335, 0, 0.1622], ["O", "4i", 0.1906, 0, 0.9263], ["O", "4i", 0.3232, 0, 0.4232], ["O", "4i", 0.4593, 0, 0.1662]], "relaxed_in": "r²SCAN", "before_relaxation": {"source": "a calculated one from the Alexandria database", "space_group": "C2/m", "cell": {"a": 14.293, "b": 3.86, "c": 6.726, "beta": 113.06}, "sites": [["Ba", "4i", 0.1057, 0, 0.2846], ["Ti", "4i", 0.3339, 0, 0.1605], ["O", "4i", 0.1895, 0, 0.933], ["O", "4i", 0.3224, 0, 0.4168], ["O", "4i", 0.462, 0, 0.174]]}}, "notes_on_the_results": {"notes": ["Through its 8 O, Ba shares faces with 3 Ba, edges with 4 Ba and 3 Ti, and corners with 4 Ti. Through its 5 O, Ti shares edges with 3 Ba and 2 Ti, and corners with 4 Ba and 2 Ti (Ti–O–Ti 148°).", "The crystal lies 118 meV per atom above another structure of this formula, a measured one (COD 9016624) in space group R3m. That structure has a formation energy of −3.408 eV per atom and 13.0 Å³ per atom, and is listed with 5 atoms in its primitive cell. On its own mesh of k-points, that structure's gap is 2.9 eV in r²SCAN.", "The BaTi₂O₅ in the mixture lies 4 meV per atom below a measured form, which is in space group C2 (COD 2013673).", "No moments survive from a start with parallel spins.", "The band gap is indirect, from a point near k = (0, 0.33, 0) to a point near k = (0.96, 0.44, −0.01). The least direct gap lies at a point near k = (0.83, 0.44, 0). Here k is in the reciprocal axes of the conventional cell."]}, "run_times": {"relaxation_and_ground_state": ["The learned potential PET-MAD, first guess at the structure, which DFT may not use (10 atoms): 13 s on 4 vCPUs (AMD EPYC).", "r²SCAN single point, 2 runs (10 atoms): 6 s (60 k-points, spin-polarised) and 7 s (240 k-points) on 4 vCPUs (AMD EPYC).", "r²SCAN relaxation (10 atoms, 60 k-points, 7 steps): 8 s on 4 vCPUs (AMD EPYC).", "r²SCAN single point with band energies, 3 runs (10 atoms, 60 k-points): from 5 s (bands at 31 k-points) to 10 s (bands at 114 k-points) on 4 vCPUs (AMD EPYC), summing to 20 s.", "Together these used 3.6 vCPU-minutes."]}}